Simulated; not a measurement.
{"formula": "Cu3ZnCr4O12", "space_group": "Im-3", "property": "altermagnetism and spin splitting", "method": {"name": "r²SCAN+U (U = 3 eV on Cu and 1 eV on Cr)", "program": "dft", "known_error": "Its classing of a given order agreed with a second analysis for all 137 antiferromagnets in our tests, so it is as sure as the calculated order and structure."}, "notes": ["In the calculated order, spins are opposed in all of the Cr–Cr pairs at 3.60 Å and in none at 5.09 Å. The real crystal's pattern can be another.", "The remaining notes are on the crystal's structure and ground state.", "r²SCAN+U can choose the wrong magnetic order, or give one to a crystal that really has none."], "caution": "The crystal's structure or ground state is in some doubt; see the notes after the results.", "values": {"is_altermagnet": false, "largest_spin_moment_within_a_sphere_μB": 2.07, "best_other_order_less_best_altermagnet_meV_per_magnetic_atom": -13}, "structure": {"cell": {"a": 7.202}, "sites": [["Cu", "6b", 0, 0.5, 0.5], ["Zn", "2a", 0, 0, 0], ["Cr", "8c", 0.25, 0.25, 0.25], ["O", "24g", 0, 0.1732, 0.3068]], "relaxed_in": "r²SCAN+U (U = 3 eV on Cu and 1 eV on Cr)", "starting_structure": "a calculated one from the Alexandria database"}, "ground_state": {"method": "r²SCAN+U", "program": "dft", "energy_above_hull_meV_per_atom": 128, "magnetic_order": "antiferromagnetic"}, "notes_on_the_results": {"notes": ["It isn't an altermagnet, since a translation takes one spin's atoms to the other's, which makes the two spins' bands the same at every k-point. Of the orders that were searched, the best altermagnet lies 13 meV per Cr higher. That compares the best order of each sort on the structure and k-points of the search's rougher runs, and so leaves out what each gains by relaxing.", "The remaining notes are on the crystal's structure and ground state.", "The ground state's Fermi level lies about 0.2 eV below a gap of about 0.5 eV, with 2 holes between them for every 40 atoms.", "The crystal comes out as a metal with its U, which suits insulators: a U favours moments, and an order of charges or orbitals that would open a gap can be missed."]}}